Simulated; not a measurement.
{"formula": "Cs2Pa3UO12", "space_group": "R-3m", "property": "Bader charges", "method": {"name": "r²SCAN, with Bader's analysis of the density", "program": "our DFT code", "known_error": "In our tests on over 100 crystals, our DFT code's and VASP's mean charges of an element differed by 0.01 e in the median, and by about 0.3 e at most, in perchlorates, where our DFT code's match a calculation with all the electrons."}, "notes": ["A Bader charge is not an oxidation state: in a salt it's usually smaller, and in an alloy it also counts how the atoms share the space.", "Our own script averages the atoms' charges, and gives any maximum of the density on a bond between two like atoms of a non-metal or metalloid to those atoms.", "Electrons between the atoms, as in an electride, count as an atom's unless the density has a maximum there.", "The values leave out spin–orbit coupling.", "The remaining notes are on the crystal's structure and ground state.", "Few compounds of Pa have been made, so a missing competing phase is likelier than usual.", "Without a U, r²SCAN can turn an insulating oxide or halide with moments into a metal.", "r²SCAN can give a metal moments that are too large, or that the real one lacks, and can choose the wrong order."], "caution": "The crystal's structure or ground state is in some doubt; see the notes after the results.", "values": {"mean_charges_e": {"Cs": 0.93, "Pa": 3.0, "U": 3.03, "O": -1.16}, "mean_basin_volumes_Å3": {"Cs": 42.5, "Pa": 15.8, "U": 14.2, "O": 17.8}}, "structure": {"cell": {"a": 8.013, "c": 19.675}, "sites": [["Cs", "6c", 0, 0, 0.3758], ["Pa", "9d", 0.5, 0, 0.5], ["U", "3a", 0, 0, 0], ["O", "18h", 0.1231, 0.8769, 0.9405], ["O", "18h", 0.1278, 0.8722, 0.1901]], "relaxed_in": "r²SCAN", "starting_structure": "a calculated one from the Alexandria database"}, "ground_state": {"method": "r²SCAN", "program": "our DFT code", "energy_above_hull_meV_per_atom": 70, "magnetic_order": "ferromagnetic", "kind_of_order_is_decided_in_this_method": false}, "notes_on_the_results": {"notes": ["The remaining notes are on the crystal's structure and ground state.", "The magnetic order is undecided, since the lowest states are too close to rank with confidence.", "The ground state's Fermi level lies about 0.2 eV below a gap of about 2.2 eV, with 1 hole between them for every 18 atoms.", "Spin–orbit coupling takes the ground state's density of states at the Fermi level from 0.53 to 0.66 per eV per atom."]}, "run_times": {"this_property": ["Our DFT code, r²SCAN single point with Bader charges (18 atoms, 6×6×6 k-mesh, spin-polarised): 42 s on 16 vCPUs (Intel Xeon)."]}}